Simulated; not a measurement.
{"material": "amorphous SiO₂/largely crystalline HfO₂ with an oxide layer of 50% Ba and 50% P", "family": "dipole layers between amorphous silica and largely crystalline hafnia", "design": {"dopant": "P", "codopant": "Ba", "share": 50}, "added_cations_1e14_per_cm2": {"Ba": 3.63, "P": 3.63}, "method": "Learned potentials made this structure. NEP89 quenched the two films, and PET-MAD relaxed them, and then, with every mass set to 25 u, melted the middle of the stack at 5000 K, held it at 3200 K for 4.5 ps, cooled it to 1400 K in 9 ps and then to 100 K, and relaxed it. r²SCAN at 500 eV (PAW, Γ point, dipole correction) then relaxed it for up to 12 steps, towards 0.12 eV/Å. Atoms tagged 0 stayed where the potentials put them, and those tagged 2 moved as one body. The undoped stacks' and crystalline oxides' values were calculated beforehand in the DFT code, with the same PAW files. A threshold shift is the vacuum step of a blank, which is the same stack with a layer of HfO₂, less this stack's. In trials with P alone, no chain of bonds joined the silica to the hafnia in 3 of 16 cells. The shift of such a cell is that of two separate faces with the oxide between them, and not of a bonded gate stack.", "check_against_measurements": "This method missed its check: for six elements, differences between mean shifts were 0.32 V off, where 0.25 was allowed and predicting no change gives 0.44. That supports a large change's direction, and not its size. The other quantities are unchecked. No measured shift was compared for Ba. No measured shift was compared for P.", "limits": "There is no silicon channel, gate metal or fixed charge, and the layer was put at the interface by hand. The potentials have no explicit long-range electrostatics. PET-MAD's energies favour large dipoles more than r²SCAN's do, so it probably exaggerates differences between layers. The slab's free faces can set its gap. The melt's height is fixed by an assumed volume for each oxide, which the added thickness mostly repeats.", "note": "This is one small glass. Its step scatters from glass to glass by 0.6 to 1.2 V, depending on the layer, so only the mean of many is a prediction. A state's shares are as the DFT code divides it among the atoms, and another division would give other shares.", "zero_of_the_shifts": "The blank only adds HfO₂ to HfO₂, which should shift nothing, yet its vacuum step lies 0.26 ± 0.05 V from that of the stack with no layer, for an unknown cause. So the zero of these shifts is unsure by about that much, and those from the blank were mostly more negative than the measured ones.", "threshold_shift_of_all_cells_V": {"mean": -0.84, "standard_error": 0.082, "cells": 128, "mean_from_the_stack_with_no_layer": -0.575}, "r2SCAN": {"vacuum_step_hafnia_less_silica_eV": -1.74, "slab_gap_eV": 3.741, "highest_filled_state_shares": {"Si": 0.05, "O": 0.94, "Hf": 0.0, "Ba": 0.02, "P": 0.0}, "lowest_empty_state_shares": {"Si": 0.0, "O": 0.4, "Hf": 0.6, "Ba": 0.0, "P": 0.0}, "threshold_shift_V": -0.662, "largest_force_left_eV_per_angstrom": 0.338, "dopants": {"Ba": {"effective_coordination_number": 5.36, "oxygen_bond_angstrom": 2.702, "share_of_its_oxygens_on_Si": 0.48, "share_of_its_oxygens_on_Hf": 0.38}, "P": {"effective_coordination_number": 3.93, "oxygen_bond_angstrom": 1.543, "share_of_its_oxygens_on_Si": 0.2, "share_of_its_oxygens_on_Hf": 0.53}}, "Si_O_Si_bridges": 44, "oxygens_on_one_Si": 8, "O_O_bonds": 0}, "structure_from_the_learned_potentials": {"cell_angstrom": [10.5, 10.5, 30.0], "elements": "Si O O O O O Si Si Si O O Si O O O O Si O Si O O Si Si O O O Si O O Si O O Si Si O Si O Si O O Si Si Si O O O O O Si O O O O O O O O O Si O O O Si O Si O Si O O O Si O Hf Hf Hf O O O O O O O O O O O O Hf Hf Hf O O Hf Hf Hf O Hf Hf O Hf Hf O O O O O Hf O O O Hf Hf O Hf O O O Hf O Hf O O O O O O O O Hf O O O O O O Hf Hf Hf O Hf O O O O Ba Ba P O O O O O P O O O O O O O O P P O Ba Ba", "tags": "1110001011101001010110000001010001111000110010010101001010110110100101012222112221122111111211222121212111221111211122122111122222122121222111221111111111111111111111", "positions_angstrom": [[9.99, 5.087, 11.304], [9.056, 5.298, 10.002], [5.941, 9.28, 10.636], [1.648, 9.165, 5.761], [3.771, 7.743, 5.383], [7.476, 1.032, 6.024], [3.468, 1.817, 12.521], [8.667, 5.42, 8.437], [5.022, 5.174, 11.784], [2.06, 2.031, 11.766], [5.91, 4.002, 11.034], [5.131, 8.196, 6.17], [0.04, 0.864, 10.44], [7.151, 5.95, 8.317], [3.136, 3.356, 7.326], [5.48, 6.666, 11.325], [9.757, 3.975, 6.415], [10.342, 3.497, 11.361], [4.71, 3.02, 7.298], [4.524, 1.847, 11.333], [1.964, 4.493, 9.359], [0.182, 9.459, 6.377], [2.316, 7.725, 6.079], [6.136, 0.165, 8.046], [9.752, 8.157, 6.04], [8.655, 4.036, 7.603], [6.038, 0.501, 6.486], [3.122, 8.083, 17.096], [9.465, 2.635, 5.61], [2.342, 5.639, 10.45], [4.958, 1.707, 6.36], [1.26, 6.576, 5.66], [10.224, 6.617, 6.225], [3.856, 9.453, 13.996], [1.979, 5.19, 17.446], [5.607, 2.525, 10.354], [9.817, 8.072, 13.566], [5.891, 5.716, 7.328], [1.317, 1.88, 8.628], [0.708, 3.971, 7.132], [6.813, 10.348, 9.546], [4.51, 4.02, 14.518], [0.189, 0.71, 8.787], [9.818, 6.382, 7.796], [7.404, 7.849, 12.498], [0.458, 9.828, 7.953], [9.933, 0.17, 5.661], [6.754, 1.365, 10.303], [9.016, 1.282, 6.377], [3.634, 2.946, 13.655], [6.062, 6.858, 6.154], [10.358, 1.447, 13.004], [9.345, 1.273, 7.998], [4.539, 5.926, 8.22], [3.075, 7.041, 9.963], [2.402, 7.455, 7.689], [9.121, 5.679, 12.59], [9.585, 5.311, 5.486], [0.451, 1.997, 11.64], [3.449, 4.966, 11.424], [4.741, 8.423, 7.741], [4.962, 8.701, 13.047], [8.619, 7.083, 13.321], [5.104, 2.772, 8.843], [5.908, 8.152, 11.83], [5.697, 9.625, 5.664], [1.774, 3.389, 8.197], [0.922, 5.906, 11.232], [5.662, 4.224, 6.728], [5.115, 5.074, 13.404], [3.788, 7.325, 8.496], [8.268, 9.791, 9.651], [4.442, 4.486, 24.177], [7.942, 9.738, 24.195], [6.192, 1.821, 23.08], [7.942, 0.706, 22.803], [2.699, 7.368, 20.907], [9.422, 0.338, 17.057], [6.194, 8.444, 24.565], [4.443, 3.232, 22.592], [7.946, 8.487, 22.61], [6.903, 0.59, 16.928], [4.448, 1.845, 18.992], [6.19, 5.633, 24.61], [6.189, 0.387, 24.616], [2.681, 2.103, 20.889], [6.244, 2.097, 20.822], [2.874, 6.148, 19.034], [4.459, 8.669, 20.511], [6.229, 6.064, 19.243], [6.212, 7.338, 20.987], [4.442, 0.705, 22.795], [9.543, 6.27, 19.136], [0.957, 3.355, 20.545], [4.442, 9.74, 24.192], [0.942, 0.706, 22.796], [0.942, 4.487, 24.183], [7.942, 3.46, 20.401], [4.444, 8.485, 22.609], [6.268, 0.769, 19.007], [7.94, 4.485, 24.181], [0.841, 2.131, 18.943], [2.692, 0.39, 24.613], [7.929, 2.152, 18.863], [7.978, 10.116, 19.082], [9.909, 4.618, 20.273], [2.694, 7.075, 23.09], [9.688, 3.194, 24.556], [9.64, 2.088, 20.928], [0.847, 10.092, 18.932], [4.489, 3.395, 20.364], [0.978, 8.676, 20.428], [9.695, 8.446, 24.566], [7.912, 8.782, 20.575], [7.923, 4.862, 18.804], [6.726, 6.572, 16.986], [7.943, 5.961, 22.797], [9.691, 1.824, 23.084], [4.853, 9.71, 18.137], [9.694, 7.077, 23.091], [2.694, 5.634, 24.61], [2.861, 9.896, 20.303], [9.738, 9.837, 20.807], [9.69, 7.334, 20.918], [6.044, 9.911, 20.558], [2.693, 3.194, 24.548], [0.937, 3.233, 22.599], [9.693, 0.389, 24.617], [2.692, 1.823, 23.079], [7.942, 3.234, 22.595], [2.586, 2.74, 16.882], [9.692, 5.634, 24.611], [0.944, 5.958, 22.796], [7.897, 7.412, 19.136], [0.942, 8.484, 22.609], [9.673, 0.71, 19.265], [0.942, 9.74, 24.191], [6.193, 7.076, 23.089], [6.191, 3.192, 24.55], [2.526, 0.941, 18.973], [6.231, 4.607, 20.703], [4.567, 4.806, 18.847], [4.443, 5.959, 22.792], [2.692, 8.446, 24.563], [8.747, 10.19, 12.19], [1.197, 7.012, 15.189], [7.946, 7.196, 16.351], [4.554, 7.276, 19.089], [9.285, 6.713, 16.969], [5.662, 3.461, 15.423], [2.425, 8.829, 14.183], [2.823, 0.086, 17.1], [2.157, 4.08, 16.353], [3.599, 0.453, 13.385], [8.296, 0.259, 14.847], [2.526, 4.617, 20.319], [4.534, 9.573, 15.56], [0.931, 7.126, 19.015], [7.967, 6.702, 14.849], [0.869, 4.02, 15.543], [3.292, 4.756, 15.422], [3.841, 9.407, 16.975], [8.129, 10.419, 16.293], [7.921, 8.781, 16.416], [1.032, 1.078, 15.223], [7.788, 3.479, 16.36]]}, "structure_after_r2SCAN": {"cell_angstrom": [10.5, 10.5, 30.0], "elements": "Si O O O O O Si Si Si O O Si O O O O Si O Si O O Si Si O O O Si O O Si O O Si Si O Si O Si O O Si Si Si O O O O O Si O O O O O O O O O Si O O O Si O Si O Si O O O Si O Hf Hf Hf O O O O O O O O O O O O Hf Hf Hf O O Hf Hf Hf O Hf Hf O Hf Hf O O O O O Hf O O O Hf Hf O Hf O O O Hf O Hf O O O O O O O O Hf O O O O O O Hf Hf Hf O Hf O O O O Ba Ba P O O O O O P O O O O O O O O P P O Ba Ba", "tags": "1110001011101001010110000001010001111000110010010101001010110110100101012222112221122111111211222121212111221111211122122111122222122121222111221111111111111111111111", "positions_angstrom": [[10.106, 4.94, 11.215], [9.126, 5.188, 9.967], [5.948, 8.911, 10.309], [1.648, 9.165, 5.761], [3.771, 7.743, 5.383], [7.476, 1.032, 6.024], [3.487, 1.434, 12.39], [8.667, 5.42, 8.437], [5.006, 4.895, 11.753], [1.883, 1.576, 12.188], [5.798, 3.581, 11.187], [5.131, 8.196, 6.17], [0.067, 0.783, 10.425], [7.151, 5.95, 8.317], [3.136, 3.356, 7.326], [5.603, 6.244, 11.081], [9.757, 3.975, 6.415], [10.575, 3.392, 11.268], [4.71, 3.02, 7.298], [4.116, 1.551, 10.918], [1.964, 4.52, 9.324], [0.182, 9.459, 6.377], [2.316, 7.725, 6.079], [6.136, 0.165, 8.046], [9.752, 8.157, 6.04], [8.655, 4.036, 7.603], [6.038, 0.501, 6.486], [3.091, 7.51, 16.581], [9.465, 2.635, 5.61], [2.386, 5.617, 10.434], [4.958, 1.707, 6.36], [1.26, 6.576, 5.66], [10.224, 6.617, 6.225], [3.954, 8.986, 13.602], [1.732, 4.518, 17.057], [5.462, 2.24, 10.311], [9.808, 7.808, 13.406], [5.891, 5.716, 7.328], [1.317, 1.88, 8.628], [0.708, 3.971, 7.132], [6.78, 10.155, 9.457], [4.626, 3.688, 14.374], [0.189, 0.71, 8.787], [9.818, 6.382, 7.796], [7.568, 7.531, 11.987], [0.458, 9.828, 7.953], [9.933, 0.17, 5.661], [6.586, 1.062, 10.376], [9.016, 1.282, 6.377], [3.987, 2.566, 13.384], [6.062, 6.858, 6.154], [9.967, 1.388, 12.915], [9.345, 1.273, 7.998], [4.539, 5.926, 8.22], [3.114, 7.03, 9.983], [2.402, 7.455, 7.689], [9.228, 5.388, 12.522], [9.585, 5.311, 5.486], [0.352, 1.854, 11.699], [3.416, 4.849, 11.41], [4.741, 8.423, 7.741], [5.059, 8.252, 12.677], [8.626, 6.832, 13.034], [5.104, 2.772, 8.843], [6.015, 7.764, 11.471], [5.697, 9.625, 5.664], [1.774, 3.389, 8.197], [0.967, 5.872, 11.228], [5.662, 4.224, 6.728], [5.078, 4.918, 13.371], [3.788, 7.325, 8.496], [8.265, 9.686, 9.455], [4.438, 4.072, 23.463], [7.938, 9.325, 23.481], [6.188, 1.408, 22.366], [7.938, 0.293, 22.088], [2.664, 6.956, 20.201], [9.24, 0.004, 16.27], [6.19, 8.031, 23.85], [4.439, 2.82, 21.878], [7.942, 8.074, 21.895], [6.727, 0.167, 16.357], [4.441, 1.379, 18.349], [6.186, 5.22, 23.895], [6.185, -0.026, 23.902], [2.637, 1.668, 20.157], [6.254, 1.678, 20.144], [2.833, 5.718, 18.419], [4.458, 8.271, 19.79], [6.21, 5.611, 18.546], [6.223, 6.919, 20.282], [4.438, 0.292, 22.081], [9.547, 5.836, 18.463], [0.942, 2.959, 19.845], [4.438, 9.327, 23.478], [0.938, 0.294, 22.081], [0.938, 4.074, 23.468], [7.953, 3.049, 19.709], [4.44, 8.072, 21.894], [6.257, 0.362, 18.415], [7.937, 4.072, 23.466], [0.754, 1.742, 18.25], [2.688, -0.023, 23.899], [7.947, 1.724, 18.196], [7.961, 9.697, 18.414], [9.894, 4.208, 19.632], [2.69, 6.662, 22.375], [9.685, 2.78, 23.841], [9.637, 1.67, 20.242], [0.802, 9.703, 18.148], [4.467, 2.972, 19.668], [0.974, 8.294, 19.69], [9.691, 8.033, 23.851], [7.907, 8.349, 19.879], [7.947, 4.418, 18.119], [6.571, 6.189, 16.476], [7.939, 5.548, 22.083], [9.687, 1.411, 22.37], [4.838, 9.124, 17.658], [9.69, 6.664, 22.376], [2.69, 5.221, 23.896], [2.813, 9.465, 19.569], [9.754, 9.427, 20.097], [9.696, 6.921, 20.22], [6.054, 9.49, 19.944], [2.689, 2.781, 23.833], [0.934, 2.82, 21.884], [9.689, -0.024, 23.902], [2.688, 1.41, 22.364], [7.938, 2.821, 21.881], [2.578, 2.127, 16.476], [9.688, 5.221, 23.896], [0.94, 5.545, 22.082], [7.906, 6.965, 18.466], [0.938, 8.071, 21.894], [9.637, 0.303, 18.582], [0.938, 9.327, 23.477], [6.189, 6.663, 22.374], [6.187, 2.779, 23.835], [2.478, 0.586, 18.245], [6.216, 4.159, 19.998], [4.506, 4.345, 18.162], [4.44, 5.546, 22.077], [2.688, 8.033, 23.848], [8.848, 9.855, 11.879], [1.266, 6.482, 14.632], [7.797, 6.802, 15.856], [4.533, 6.772, 18.486], [9.169, 6.234, 16.306], [5.803, 3.214, 15.281], [2.482, 8.424, 13.714], [2.891, -0.48, 16.487], [2.082, 3.463, 15.96], [3.818, 0.041, 13.134], [7.845, -0.378, 14.21], [2.543, 4.202, 19.743], [4.652, 8.904, 15.13], [0.907, 6.733, 18.29], [7.683, 6.464, 14.339], [0.879, 3.319, 15.052], [3.246, 4.232, 15.176], [3.861, 8.816, 16.479], [7.9, 9.957, 15.682], [7.831, 8.366, 16.024], [1.028, 0.394, 14.74], [8.102, 2.889, 15.718]]}, "run_times": ["melt and quench of 2 cells with the learned potential PET-MAD, 64 runs (166 atoms): 2,567 to 7,205 s each on 4 vCPUs (AMD EPYC, Intel Xeon).", "r²SCAN relaxation, 128 runs (166 atoms): 124 to 1,775 s each on 16 vCPUs (AMD EPYC, Intel Xeon).", "HSE06 single point, 4 runs (166 atoms): 391 to 830 s each on 16 vCPUs (AMD EPYC)."]}